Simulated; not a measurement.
{"formula": "Zr4PN3", "space_group": "P6_3/mmc", "property": "band gap", "method": {"name": "HSE06, without phonons or spin–orbit coupling", "program": "dft", "known_error": "In our tests HSE06 closed several narrow gaps, of up to 0.3 eV, and an optical one of 0.75 eV. A zero can also be false where the real crystal has a lower symmetry."}, "notes": ["The calculation keeps the crystal's symmetry, so it could miss a gap that needs orbitals or charges to order, or atoms to pair."], "values": {"band_gap_eV": 0.0}, "structure": {"cell": {"a": 3.322, "c": 22.679}, "sites": [["Zr", "4e", 0, 0, 0.1707], ["Zr", "4f", "1/3", "2/3", 0.0595], ["P", "2c", "1/3", "2/3", 0.25], ["N", "2a", 0, 0, 0], ["N", "4f", "1/3", "2/3", 0.6131]], "relaxed_in": "r²SCAN", "starting_structure": "a calculated one from the Open Quantum Materials Database"}, "ground_state": {"method": "r²SCAN", "program": "dft", "energy_above_hull_meV_per_atom": 85, "band_gap_eV": 0.0, "magnetic_order": "none"}, "notes_on_the_results": {"notes": ["The valence and conduction bands overlap, by at least 0.63 eV."]}, "run_times": {"this_property": ["HSE06 single point with band energies (16 atoms, 128 k-points, bands at 10 k-points): 2.6 min on 16 vCPUs (Intel Xeon)."]}}